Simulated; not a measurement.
{"formula": "PbTa4O11", "space_group": "R32", "property": "band gap", "method": {"name": "HSE06, without phonons or spin–orbit coupling, but for the values that name the coupling", "program": "dft"}, "notes": ["HSE06's band edges were sought on its k-mesh, at points where the ground state's bands lie at or near their edges, and where its own levels pointed to a narrower gap. So a place that symmetry doesn't fix is usually taken from those bands, and is only rough.", "The change that spin–orbit coupling makes to the gap is from HSE06 made self-consistent with it.", "Coordinates of k are in the reciprocal axes of the conventional cell."], "values": {"band_gap_eV": 4.55, "gap_type": "indirect", "valence_top_at": "zone-boundary point k = (0.5, 0, 0.5)", "conduction_bottom_at": "zone-boundary point k = (0, 0.5, 1)", "least_direct_gap_eV": 4.59, "least_direct_gap_at": "near k = (0, 0.48, 0.02)", "band_gap_with_spin_orbit_eV": 4.48, "least_direct_gap_with_spin_orbit_eV": 4.52}, "measured": ["Measured on PbTa4O11 (R3): band gap 3.8 eV (powder)."], "structure": {"cell": {"a": 6.245, "c": 36.943}, "sites": [["Pb", "6c", 0, 0, 0.082], ["Ta", "6c", 0, 0, 0.2506], ["Ta", "9d", 0.3683, 0, 0], ["Ta", "9e", 0.6429, 0, 0.5], ["O", "6c", 0, 0, 0.1562], ["O", "6c", 0, 0, 0.3434], ["O", "9d", 0.7511, 0, 0], ["O", "9e", 0.2439, 0, 0.5], ["O", "18f", 0.0257, 0.2687, 0.2811], ["O", "18f", 0.0518, 0.7718, 0.7817]], "relaxed_in": "r²SCAN", "starting_structure": "a measured one from the Crystallography Open Database"}, "ground_state": {"method": "r²SCAN", "program": "dft", "energy_above_hull_meV_per_atom": 0, "band_gap_eV": 3.7, "band_gap_with_spin_orbit_eV": 3.63, "magnetic_order": "none"}, "notes_on_the_results": {"notes": ["At their nearest, the two edges' k-points lie 0.26 Å⁻¹ apart.", "The remaining notes are on the crystal's structure and ground state.", "The crystal's relaxation began in space group R3 with 32 atoms in the primitive cell, and ended within 0.03 Å of the higher symmetry of space group R32."], "on_the_method": {"known_error": "In our tests on 35 oxides of early transition metals to which it gave over 4 eV, HSE06's gap was always wider than the measured one, mostly an edge of absorption, by 1.0 eV on average."}}, "run_times": {"this_property": ["HSE06 single point with band energies, 2 runs (32 atoms, 16 k-points): 54 s (bands at 3 k-points) and 58 s (bands at 2 k-points) on 16 vCPUs (AMD EPYC).", "HSE06+SOC single point with band energies (32 atoms, 16 k-points, bands at 2 k-points): 7.1 min on 32 vCPUs (Intel Xeon).", "Together these used 4.3 vCPU-hours."]}}